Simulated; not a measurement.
{"formula": "Na3Mn2SbS6", "space_group": "C2/m", "property": "band gap", "method": {"name": "HSE06, without phonons or spin–orbit coupling, but for the values that name the coupling", "program": "dft", "known_error": "In our tests on eight chalcogenides of divalent manganese, HSE06 missed the measured gap by 0.3 eV on average, and was about 1 eV too narrow in the one oxide."}, "notes": ["HSE06's band edges were sought on its k-mesh, at points where the ground state's bands lie at or near their edges, and where its own levels pointed to a narrower gap. So a place that symmetry doesn't fix is usually taken from those bands, and is only rough.", "HSE06 can hold up moments and open a false gap in a compound that is really a metal, as many with one d electron or a mixed valence are.", "That is with the moments along c, and is only an estimate, since a magnet's band edges may be other states in the two methods.", "Coordinates of k are in the reciprocal axes of the conventional cell.", "The remaining notes are on the crystal's structure and ground state.", "r²SCAN can choose the wrong magnetic order, or give one to a crystal that really has none."], "structure": {"cell": {"a": 6.5, "b": 11.247, "c": 6.923, "beta": 108.3}, "sites": [["Na", "2a", 0, 0, 0], ["Na", "4g", 0, 0.3339, 0], ["Mn", "4h", 0, 0.1667, 0.5], ["Sb", "2d", 0, 0.5, 0.5], ["S", "4i", 0.2475, 0, 0.7125], ["S", "8j", 0.233, 0.338, 0.715]], "relaxed_in": "r²SCAN", "starting_structure": "a calculated one from the Alexandria database"}, "values": {"band_gap_eV": 1.19, "gap_type": "indirect", "valence_top_at": "zone-boundary point k = (0, 1, 0)", "conduction_bottom_at": "near k = (0.64, 0, −0.51)", "least_direct_gap_eV": 1.28, "least_direct_gap_at": "near k = (0.36, 1, −0.38)", "band_gap_with_spin_orbit_eV": 1.19}, "ground_state": {"method": "r²SCAN", "program": "dft", "energy_above_hull_meV_per_atom": 39, "band_gap_eV": 0.38, "band_gap_with_spin_orbit_eV": 0.38, "magnetic_order": "antiferromagnetic"}, "notes_on_the_results": {"notes": ["Spin–orbit coupling doesn't change the gap in r²SCAN on this structure, and so is taken not to change HSE06's."]}, "run_times": {"this_property": ["HSE06 single point with band energies (12 atoms, 30 k-points, bands at 8 k-points, spin-polarised): 59 s on 16 vCPUs (Intel Xeon)."]}}